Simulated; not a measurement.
{"formula": "C12H8F6O3", "space_group": "P-1", "property": "spin–orbit splittings at the band edges", "method": {"name": "r²SCAN with spin–orbit coupling", "program": "dft", "known_error": "In our tests on 11 semiconductors with no atom heavier than tellurium, r²SCAN's split-off energies were typically 5% under the measured ones (in Carrier and Wei, arXiv:cond-mat/0403409), while its gaps are usually too narrow, and its spin splittings have had only one test against measurement (Sakano et al., arXiv:1205.3005)."}, "notes": ["The bands, and so the gap, were made self-consistent with spin–orbit coupling, with no atom moved.", "The crystal has an inversion, which with time reversal keeps every level twofold, so no band's spins are split.", "Coordinates of k are in the reciprocal axes of the conventional cell.", "The remaining notes are on the crystal's structure and ground state.", "In a crystal of molecules, the gap in r²SCAN+rVV10 was typically 35 to 45% narrower than by G₀W₀ in our tests."], "structure": {"cell": {"a": 4.736, "b": 9.384, "c": 13.342, "alpha": 75.05, "beta": 83.05, "gamma": 77.61}, "sites": [["C", "2i", 0.0115, 0.4985, 0.3283], ["C", "2i", 0.0199, 0.4454, 0.2387], ["C", "2i", 0.0566, 0.918, 0.7808], ["C", "2i", 0.1506, 0.6107, 0.3343], ["C", "2i", 0.1579, 0.6681, 0.7334], ["C", "2i", 0.1808, 0.5078, 0.1494], ["C", "2i", 0.2266, 0.7559, 0.8035], ["C", "2i", 0.2534, 0.6735, 0.6323], ["C", "2i", 0.3094, 0.6721, 0.2453], ["C", "2i", 0.324, 0.6203, 0.1546], ["C", "2i", 0.3906, 0.1978, 0.9349], ["C", "2i", 0.4286, 0.7704, 0.5546], ["H", "2i", 0.1375, 0.6482, 0.405], ["H", "2i", 0.1922, 0.4727, 0.0776], ["H", "2i", 0.2311, 0.2313, 0.8766], ["H", "2i", 0.2902, 0.695, 0.9532], ["H", "2i", 0.2812, 0.169, 1.0117], ["H", "2i", 0.422, 0.76, 0.2474], ["H", "2i", 0.4551, 0.765, 0.7903], ["H", "2i", 0.4457, 0.8971, 0.08], ["O", "2i", 0.1542, 0.5753, 0.5926], ["O", "2i", 0.1541, 0.6859, 0.9068], ["O", "2i", 0.4772, 0.679, 0.0649], ["F", "2i", 0.1201, 0.9967, 0.685], ["F", "2i", 0.117, 0.9899, 0.8489], ["F", "2i", 0.2331, 0.0754, 0.2084], ["F", "2i", 0.2601, 0.8873, 0.4943], ["F", "2i", 0.4038, 0.3067, 0.5101], ["F", "2i", 0.3984, 0.1743, 0.3988]], "relaxed_in": "r²SCAN+rVV10", "starting_structure": "a measured one from the Crystallography Open Database"}, "values": {"r²SCAN_gap_without_the_coupling_eV": 3.42, "r²SCAN_gap_with_the_coupling_eV": 3.42, "valence_top_at": "near k = (0.5, 0.37, −0.04)", "conduction_bottom_at": "near k = (0.5, 0.37, −0.04)", "valence_spin_splitting_meV": 0, "valence_spin_splitting_coefficient_α_eV_Å": 0, "conduction_spin_splitting_meV": 0, "conduction_spin_splitting_coefficient_α_eV_Å": 0}, "ground_state": {"method": "r²SCAN+rVV10", "program": "dft", "energy_above_hull_meV_per_atom": 282, "magnetic_order": "none"}, "notes_on_the_results": {"notes": ["Without the coupling, neither edge is a threefold level that lies clear of the other bands, so no split-off energy is given.", "The remaining notes are on the crystal's structure and ground state.", "Its volume ends 6% smaller than in the measured structure from which it began. The calculation leaves out thermal and zero-point expansion."]}, "run_times": {"this_property": ["r²SCAN single point, 2 runs (58 atoms): 10 s (24 k-points) and 33 s (80 k-points) on 16 vCPUs.", "r²SCAN single point with band energies, 3 runs (58 atoms, 24 k-points): from 28 s (bands at 38 k-points) to 95 s (bands at 126 k-points) on 16 vCPUs, summing to 2.6 min.", "r²SCAN+SOC single point with band energies (58 atoms, 24 k-points, with a search for the band edges over many further k-points): 87 s on 16 vCPUs (Intel Xeon).", "Together these used 76 vCPU-minutes."]}}